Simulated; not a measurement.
{"formula": "Na2SnSi2O7", "space_group": "P-1", "property": "spin–orbit splittings at the band edges", "method": {"name": "r²SCAN with spin–orbit coupling", "program": "dft", "known_error": "In our tests on 11 semiconductors with no atom heavier than tellurium, r²SCAN's split-off energies were typically 5% under the measured ones (in Carrier and Wei, arXiv:cond-mat/0403409), while its gaps are usually too narrow, and its spin splittings have had only one test against measurement (Sakano et al., arXiv:1205.3005)."}, "notes": ["The bands, and so the gap, were made self-consistent with spin–orbit coupling, with no atom moved.", "The crystal has an inversion, which with time reversal keeps every level twofold, so no band's spins are split.", "The remaining notes are on the crystal's structure and ground state.", "The gap in r²SCAN is typically 20 to 30% too narrow, by our tests."], "structure": {"cell": {"a": 5.313, "b": 6.561, "c": 8.656, "alpha": 71.74, "beta": 86.82, "gamma": 85.62}, "sites": [["Na", "2i", 0.2311, 0.3471, 0.5024], ["Na", "2i", 0.2538, 0.1327, 0.9092], ["Sn", "2i", 0.2151, 0.7132, 0.7285], ["Si", "2i", 0.2244, 0.6393, 0.1438], ["Si", "2i", 0.3207, 0.939, 0.3362], ["O", "2i", 0.023, 0.4437, 0.739], ["O", "2i", 0.1234, 0.1306, 0.3451], ["O", "2i", 0.1339, 0.7182, 0.9584], ["O", "2i", 0.2775, 0.8749, 0.1687], ["O", "2i", 0.3019, 0.7199, 0.4905], ["O", "2i", 0.3866, 0.9961, 0.6855], ["O", "2i", 0.4776, 0.4911, 0.1922]], "relaxed_in": "r²SCAN", "starting_structure": "a guess, made by putting other elements into another crystal's structure, and relaxing or resizing it with learned potentials"}, "values": {"r²SCAN_gap_without_the_coupling_eV": 4.51, "r²SCAN_gap_with_the_coupling_eV": 4.51, "valence_top_at": "Γ", "conduction_bottom_at": "Γ", "valence_spin_splitting_meV": 0, "valence_spin_splitting_coefficient_α_eV_Å": 0, "conduction_spin_splitting_meV": 0, "conduction_spin_splitting_coefficient_α_eV_Å": 0}, "ground_state": {"method": "r²SCAN", "program": "dft", "energy_above_hull_meV_per_atom": 0, "magnetic_order": "none"}, "notes_on_the_results": {"notes": ["Without the coupling, neither edge is a threefold level that lies clear of the other bands, so no split-off energy is given."]}, "run_times": {"this_property": ["r²SCAN+SOC single point with band energies (24 atoms, 45 k-points, with a search for the band edges over many further k-points): 15 s on 16 vCPUs (AMD EPYC)."]}}